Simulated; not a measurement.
{"formula": "V4AsPN2", "space_group": "P-6m2", "property": "relaxed structure and formation energy", "method": {"name": "r²SCAN", "program": "dft", "known_error": "On magnetic metals in our tests, it missed measured formation enthalpies by 0.08 eV per atom and volumes by 2% on average. Its competing phases and elements may have used any of our builds. Put on one zero, their energies agreed within 0.13 meV per atom in nine of ten, but about one magnetic run in fifty ended in another state."}, "notes": ["A learned potential took the relaxation's first steps, and DFT finished it. No distortion of lower symmetry was looked for, except any that an order of spins or orbitals brings, so the crystal may be unstable against one.", "The hull is built from a list of measured and predicted phases of these elements, in the same method. Most of those were relaxed by a learned potential and then loosely by DFT, which in a few left the potential's cell as it was.", "In our tests the cohesive energies of 22 transition metals missed by 0.4 eV per atom on average, and a compound carries its elements' errors in proportion.", "The states at the Fermi level are averaged over about 0.1 eV.", "A label such as V1 counts that element's sites, in the structure's order.", "Our list of phases has no other structure of this formula, so none was compared.", "r²SCAN can give a metal moments that are too large, or that the real one lacks, and can choose the wrong order."], "values": {"formation_energy_eV_per_atom": -0.93, "energy_above_hull_meV_per_atom": 141, "cohesive_energy_eV_per_atom": 5.25, "band_gap_eV": 0.0, "states_at_fermi_level_per_eV_per_atom": 0.68, "unenhanced_sommerfeld_coefficient_mJ_per_K2_per_mol_of_atoms": 1.6, "density_g_per_cm3": 6.08, "volume_Å3_per_atom": 11.53, "magnetic_order": "antiferromagnetic", "kind_of_order_is_decided_in_this_method": true, "net_moment_μB_per_formula_unit": 0.0, "dimensions_of_bonding": 3, "is_polar": false, "nearest_neighbours_Å": {"V–N": 2.02, "V–P": 2.42, "V–As": 2.6}, "neighbours": {"V1": "3 N at 2.09 Å, 3 P at 2.42 Å and 10 V (3 at 2.71, 6 at 3.10 and 1 at 3.26 Å) [VN₃P₃ octahedron, angles 80 to 95°]", "V2": "3 N at 2.02 Å, 3 As at 2.60 Å and 9 V (3 at 2.71 and 6 at 3.10 Å) [VN₃As₃ octahedron, angles 73 to 100°]", "As": "6 V at 2.60 Å and 6 As at 3.10 Å", "P": "6 V at 2.42 Å", "N": "6 V (3 at 2.02 and 3 at 2.09 Å)"}, "lowest_mixture_of_other_formulas": [{"formula": "VN", "space_group": "P-6m2", "share_of_atoms": 0.5, "formation_energy_eV_per_atom": -1.355, "structure_is_from": "the Materials Project"}, {"formula": "VAs", "space_group": "Cmcm", "share_of_atoms": 0.25, "formation_energy_eV_per_atom": -0.658, "structure_is_from": "the Materials Project"}, {"formula": "VP", "space_group": "P6_3/mmc", "share_of_atoms": 0.25, "formation_energy_eV_per_atom": -0.918, "structure_is_from": "the Materials Project"}], "energy_above_that_mixture_meV_per_atom": 141}, "structure": {"cell": {"a": 3.1, "c": 11.085}, "sites": [["V", "2g", 0, 0, 0.353], ["V", "2h", "1/3", "2/3", 0.1699], ["As", "1a", 0, 0, 0], ["P", "1d", "1/3", "2/3", 0.5], ["N", "2i", "2/3", "1/3", 0.2549]], "relaxed_in": "r²SCAN", "before_relaxation": {"source": "a calculated one from the Open Quantum Materials Database", "space_group": "P-6m2", "cell": {"a": 3.034, "c": 11.331}, "sites": [["V", "2g", 0, 0, 0.3517], ["V", "2h", "1/3", "2/3", 0.1695], ["As", "1a", 0, 0, 0], ["P", "1d", "1/3", "2/3", 0.5], ["N", "2i", "2/3", "1/3", 0.2552]]}}, "notes_on_the_results": {"notes": ["Through its 3 P and 3 N, V1 shares a face with 1 V, edges with 9 V, and corners with 9 V (V–N/P–V 137 to 176°). Through its 3 As and 3 N, V2 shares a face with 1 V, edges with 9 V, and corners with 9 V (V–N/As–V 140 to 176°).", "The formation energy is relative to bcc V, black As (not its usual form), black P (measured enthalpies usually start from red P or else from white P, which lies higher) and N₂ molecules."]}, "run_times": {"relaxation_and_ground_state": ["The learned potential PET-OMat, first guess at the structure, which DFT may not use (8 atoms): 13 s on 4 vCPUs (AMD EPYC).", "r²SCAN single point (8 atoms, 128 k-points, spin-polarised): 1.9 min on 4 vCPUs (Intel Xeon).", "r²SCAN relaxation, 2 runs (spin-polarised): 28 s (8 atoms, 576 k-points, 8 steps) and 42 s (16 atoms, 288 k-points, 6 steps) on 16 vCPUs (Intel Xeon).", "r²SCAN single point, 12 runs: from 7 s (8 atoms, 676 k-points, light settings) to 60 s (8 atoms, 676 k-points, spin-polarised, light settings) on 4 vCPUs (Intel Xeon), summing to 6.2 min.", "r²SCAN single point, 8 runs (16 atoms, spin-polarised): from 24 s to 47 s (both of those: 392 k-points, light settings) on 16 vCPUs, summing to 4.6 min.", "r²SCAN single point with band energies (16 atoms, 768 k-points, bands at 116 k-points, spin-polarised): 52 s on 16 vCPUs (Intel Xeon).", "Together these used 2.3 vCPU-hours."]}}